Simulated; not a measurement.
{"formula": "SrLaCuRuO6", "space_group": "Pc", "property": "effective masses", "method": {"name": "r²SCAN without spin–orbit coupling or phonons, as the bare bands' conductivity masses, averaged over each edge's carriers at 300 K", "program": "The DFT code and BoltzTraP2 26.3.1", "known_error": "We have no test on magnets, whose masses depend strongly on the functional."}, "notes": ["A carrier's mass is the harmonic mean over directions.", "The distance to the next band is the least at one k-point, among the states within 0.1 eV of the edge.", "The moments are held in their order, which a real crystal may have lost at 300 K. Another order, even of nearly the same energy, can halve or double a heavy mass.", "Values are capped at 50 mₑ. A heavier mass is only rough, and the interpolation's noise can make it far too light.", "The remaining notes are on the crystal's structure and ground state.", "r²SCAN binds monovalent Cu in oxides too weakly against divalent Cu and the metal, by about 0.1 eV for each Cu atom in our test against measurement. So it makes Cu₂O unstable against CuO and Cu, though the real one is stable.", "r²SCAN can choose the wrong magnetic order, or give one to a crystal that really has none."], "caution": "Some of these results are doubtful; see the notes after them.", "structure": {"cell": {"a": 5.668, "b": 5.689, "c": 9.463, "beta": 126.37}, "sites": [["Sr", "2a", 0, 0.2188, 0], ["La", "2a", 0.4913, 0.2915, 0.5004], ["Cu", "2a", 0.7487, 0.244, 0.2511], ["Ru", "2a", 0.2474, 0.2467, 0.7492], ["O", "2a", 0.0151, 0.4603, 0.784], ["O", "2a", 0.09, 0.0302, 0.2904], ["O", "2a", 0.4208, 0.4851, 0.213], ["O", "2a", 0.4812, 0.0464, 0.7088], ["O", "2a", 0.5621, 0.2667, 1.0015], ["O", "2a", 0.9136, 0.2346, 0.4982]], "relaxed_in": "r²SCAN", "starting_structure": "a calculated one from the Materials Project"}, "values": {"electron_mass_mₑ": 1.4, "electron_masses_by_direction_mₑ": {"along b": 0.99, "at 2° from a": 1.2, "at 2° from the normal to the ab plane": 4.6}, "electron_density_of_states_mass_mₑ": 2.0, "effective_density_of_conduction_states_at_300_K_per_cm3": 7.3e+19, "distance_to_the_next_conduction_band_of_its_spin_eV": 0.1, "hole_mass_mₑ": 1.0, "hole_masses_by_direction_mₑ": {"along b": 0.62, "along a": 0.72, "normal to the ab plane": "over 50"}, "hole_density_of_states_mass_mₑ": 3.4, "effective_density_of_valence_states_at_300_K_per_cm3": 1.6e+20, "distance_to_the_next_valence_band_of_its_spin_eV": 0.0}, "ground_state": {"method": "r²SCAN", "program": "dft", "energy_above_hull_meV_per_atom": 5, "magnetic_order": "antiferromagnetic"}, "notes_on_the_results": {"notes": ["Holes: 0.62 mₑ along b, 0.72 along a and 990 normal to the ab plane, with a harmonic mean of 1.00. Their density-of-states mass, with all bands and valleys, is 3.40 mₑ. At the edge's own wavevector, the next band of its spin lies 0.01 eV lower. Among the states within 0.1 eV of the edge, that vertical distance falls to zero.", "The gap of these bands, 0.20 eV, is well under HSE06's, 2.24, but HSE06 can overstate the gaps of such compounds, so either may be the nearer.", "The real crystal may be a metal, without these band edges.", "The magnetic cell is twice as large as the crystal's primitive cell. That folds the bands, so the next band can be the same one, brought from another wavevector.", "The remaining notes are on the crystal's structure and ground state.", "Without a U, the gap in r²SCAN of a compound with moments on an open d shell can be several times too narrow.", "The ground state leaves out spin–orbit coupling, which is strong on Ru, and can change or remove the moments, and with them the order and any gap."]}, "run_times": {"this_property": ["r²SCAN single point with band energies, 8 runs (40 atoms, 240 k-points, spin-polarised): from 2.6 min (bands at 1 k-point) to 8.3 min (bands at 253 k-points) on 16 vCPUs (AMD EPYC), summing to 49 min.", "BoltzTraP2, band interpolation and Boltzmann transport (40 atoms, 8 bands, 519 irreducible k-points): 5 s on 4 vCPUs (AMD EPYC).", "Together these used 13 vCPU-hours."]}}